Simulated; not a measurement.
{"formula": "ZnF2", "space_group": "P4_2/mnm", "property": "point defect", "of": {"defect": "Mg on Zn's site"}, "method": {"name": "HSE06 supercell at one k-point, with the atoms held where r²SCAN left them after a search in PBEsol, and corrected for its size", "program": "VASP 6.6.1, with our DFT code for the band gap and the permittivities, and pydefect 0.10.1 for the correction", "known_error": "This sort of defect wasn't checked systematically, but donors' levels deeper than 0.1 eV were 0.3 eV from measured ones on average, and anion vacancies' 0.5 eV."}, "notes": ["Charges from +2 to −2 were calculated, in a supercell of 78 atoms whose images lie 9.9 Å apart. There, at one mean-value k-point, away from Γ, VASP relaxed 15 defect structures with PBEsol, and then, with r²SCAN, the best at each charge that the defect held. A relaxation stops, often at its first step in the second functional, once it is predicted to gain under 4 meV more in the first or 8 meV in the second, and that gain is counted. One that runs out of steps may have up to 50 meV left. The size correction (after Kumagai and Oba) uses a static permittivity of 6.4 to 8.1 by axis.", "An electron that might trap itself beside it wasn't sought.", "The remaining notes are on the crystal's structure and ground state.", "The gap of a halide in r²SCAN is typically 25 to 35% too narrow, by our tests."], "caution": "Some of these results are doubtful; see the notes after them.", "values": {"stable_charges": null, "transition_levels": null}, "structure": {"cell": {"a": 4.703, "c": 3.127}, "sites": [["Zn", "2a", 0, 0, 0], ["F", "4f", 0.3032, 0.3032, 0]], "relaxed_in": "r²SCAN", "starting_structure": "a measured one from the Crystallography Open Database"}, "ground_state": {"method": "r²SCAN", "program": "our DFT code", "energy_above_hull_meV_per_atom": 0, "magnetic_order": "none"}, "notes_on_the_results": {"notes": ["VASP then ran HSE06 on two of the defect's structures and on the perfect cell, with the atoms held. Those are the states that were stable in r²SCAN or might become so, and the hybrid hasn't tested any other charge. The valence-band top is the perfect cell's highest level, moved by r²SCAN's step from its k-point to the true top, and the gap of 6.2 eV is HSE06's by our DFT code.", "Its levels in HSE06 aren't settled, since the study in r²SCAN, with self-interaction taken out, traps a hole on it, and the hybrid binds it less than that study does, and by under 0.6 eV if at all, on a structure from that study.", "Counting from the valence-band top, the study from r²SCAN's energies, in the same gap, has (+1/0) at 0.93 eV. That study's energy at a charge of +1 isn't plain r²SCAN's, whose self-interaction tends to spread a carrier. The trapped hole's energy is taken from its orbital, as calculated in the same structure without that carrier. Not all of that study's levels are settled.", "These further numbers aren't settled. By HSE06's own states, at +1 and 0, (+1/0) lies 0.30 eV inside the valence band, and the charge is 0 throughout the gap. The energy of so spread a hole depends on the cell. At its one k-point, the perfect crystal's highest filled level lies 0.07 eV below the valence-band top, and the hole gains up to 0.15 eV by exchange with itself."]}, "run_times": {"this_property": ["Our DFT code, r²SCAN single point (6 atoms, 128 k-points): 5 s on 4 vCPUs (AMD EPYC).", "Our DFT code, HSE06 single point with band energies (6 atoms, 64 k-points, bands at 2 k-points): 11 s on 16 vCPUs (AMD EPYC).", "Our DFT code, r²SCAN single point with band energies (6 atoms, 250 k-points, bands at 4 k-points): 6 s on 4 vCPUs (AMD EPYC).", "Our DFT code, r²SCAN DFPT Γ-point phonons, permittivity and Born charges with their ground state (6 atoms, 128 k-points, further k-points of its own for the field's response): 23 s on 4 vCPUs (AMD EPYC).", "pydefect, finite-size charge corrections, 16 runs: 2 to 3 s each on 4 vCPUs (AMD EPYC), summing to 38 s.", "Its runs, timed or not, include those on the perfect crystal, and the semilocal search for the defect's structures."]}}